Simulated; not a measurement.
{"molecule": "ClF", "what": "The cross section and rate for the ionisation of chlorine monofluoride by electrons, with its polarisability, in the gas", "formula": "ClF", "about": "Each species is calculated as one molecule in vacuum, in its lowest form found. Molecules are chosen to fill series, and some have never been made.", "series": ["The ions of diatomic halogens, in the gas", "The ions of MF, in the gas", "The ions of ClOₙF, in the gas", "The ions of ClFₙ, in the gas"], "method": {"structure": "The lowest form found of the neutral, a singlet, from starts that the learned potential OrbMol-v2 proposed. It was relaxed in ωB97X-D3(BJ), in PySCF.", "cross_section": "The binary-encounter-Bethe (BEB) model of Kim and Rudd (Phys. Rev. A 50, 3954), a formula with no fitted constant, on the binding and kinetic energies of Hartree–Fock orbitals from PySCF 2.15.1. Those are in def2-TZVP. The level with the largest share (94%) of the orbital that ωB97X-D3(BJ)'s ion lacks is moved to ωB97M-V's vertical ionisation energy, as is any that lies above that, and the others keep Hartree–Fock's energies, which are often too deep. The rates depend strongly on those levels, so they're rougher than the peak. It's the total over all the ions that a collision gives, but leaves out excitation followed by autoionisation. Orbitals of like energies are listed together. Atoms beyond Ne have that basis uncontracted, and SBKJC core potentials, after Huo and Kim (Chem. Phys. Lett. 319, 576). Ionisation from those cores is left out.", "on_G₀W₀'s_levels": "The same sum, on ωB97X-D3(BJ)'s orbitals in that basis, with their binding energies from PySCF's G₀W₀ (density-fitted, by analytic continuation), and with no level moved. Each estimates a band of the photoelectron spectrum, without spin–orbit coupling, though beyond about 20 eV a real band often breaks up into satellites. Levels that DFT puts deeper than 40 eV only keep DFT's energies, and are marked so. A level's make-up is Löwdin's, in the free atoms' orbitals.", "dipole_and_polarisability": "ωB97M-V without its VV10 term, in PySCF, with all electrons in x2c-TZVPPall and diffuse functions. The polarisability is the electronic part alone, from the dipole in small static fields."}, "checks_against_measurements": ["On 13 measured peak cross sections of main-group molecules (etchants, CO2 and halides of Si, Ga, Ge and Sn), BEB on Hartree–Fock's levels is off by a mean of 1.54 Å² (20.6%), and it misses the limits that were set beforehand (20% in values, 50% in their differences, and 85% of those with the right sign). Its mean signed error is -9.8%, and its largest is 3.71 Å². Its differences between related molecules are 38% off, and 10 of the 11 that are clearly not zero have the right sign. On those 13, BEB on G₀W₀'s levels is off by 22.7%, and misses the limits too. On 7 more (alcohols, oxides of nitrogen and C2H2), which are too few to judge, the two are off by 12.5% and 20.6%, or 16.1% and 19.5% with a rough value for SiMe4.", "The rates, and the cross sections away from the peak, aren't checked.", "On 240 measured photoelectron bands up to 20 eV, of 50 small closed-shell molecules with no metal (matched in order), G₀W₀ is off by a mean of 0.24 eV (1.6%) and at most 1.0 eV, which passes the limit of 3% that was set beforehand. On 58 measured first bands of closed shells, many with heavy atoms, G₀W₀ is off by a mean of 0.15 eV (1.3%) and at most 0.5 eV, which passes the limit of 3% that was set beforehand. Radicals' aren't checked.", "On 16 measured polarisabilities (of hydrides, halides, three metallocenes and OsO4), ωB97M-V is off by a mean of 0.31 Å³ (3.6%), which passes the limit of 6% that was set beforehand, as do its trends. It had no case like this one, so this counts as unchecked."], "vertical_ionisation_energy_eV": {"ωB97M-V": 12.66, "PBE0-D3(BJ)": 12.6, "r²SCAN-D4": 12.49, "B2GP-PLYP-D3(BJ)": 12.65, "CCSD(T)": 12.68}, "Hartree–Fock_orbitals_[binding_eV,kinetic_eV,electrons]": [[13.3, 35.7, 4, "moved to the ionisation energy"], [19.1, 60.5, 2], [19.8, 77.4, 4], [30.0, 30.2, 2], [44.7, 97.8, 2], [717.2, 1013.5, 2]], "BEB_cross_section_Å²": {"15 eV": 0.335, "20 eV": 1.01, "30 eV": 2.28, "50 eV": 3.54, "70 eV": 3.95, "100 eV": 4.02, "200 eV": 3.41, "500 eV": 2.11, "1000 eV": 1.31}, "its_peak": {"eV": 90, "Å²": 4.04}, "BEB_rate_coefficient_for_Maxwellian_electrons_m³_per_s": {"kT = 2 eV": {"value": 4e-17, "with_the_methods'_highest_and_lowest_ionisation_energies": [3.9e-17, 4.4e-17]}, "kT = 3 eV": {"value": 4.4e-16, "with_the_methods'_highest_and_lowest_ionisation_energies": [4.4e-16, 4.8e-16]}, "kT = 5 eV": {"value": 3.6e-15, "with_the_methods'_highest_and_lowest_ionisation_energies": [3.6e-15, 3.8e-15]}, "kT = 10 eV": {"value": 2.2e-14, "with_the_methods'_highest_and_lowest_ionisation_energies": [2.2e-14, 2.3e-14]}}, "on_G₀W₀'s_levels": {"G₀W₀_levels_[binding_eV,kinetic_eV,electrons,make-up]": [[12.7, 42.7, 4, "79% Cl 3p, 21% F 2p"], [17.4, 70.7, 4, "79% F 2p, 21% Cl 3p"], [18.5, 62.7, 2, "56% F 2p, 29% Cl 3p"], [26.6, 33.6, 2, "78% Cl 3s"], [38.7, 95.3, 2, "82% F 2s"], [675.3, 1012.9, 2, "100% F 1s", "DFT's"]], "BEB_cross_section_Å²": {"15 eV": 0.289, "20 eV": 1.02, "30 eV": 2.37, "50 eV": 3.73, "70 eV": 4.18, "100 eV": 4.27, "200 eV": 3.63, "500 eV": 2.25, "1000 eV": 1.39}, "its_peak": {"eV": 91, "Å²": 4.28}, "BEB_rate_coefficient_for_Maxwellian_electrons_m³_per_s": {"kT = 2 eV": 3.6e-17, "kT = 3 eV": 4.2e-16, "kT = 5 eV": 3.6e-15, "kT = 10 eV": 2.3e-14}, "agreement": "Its first level, at 12.72 eV, is within 1% of ωB97M-V's vertical ionisation energy without its spin–orbit shift. Its peak is 6% above that on Hartree–Fock's levels, and its rate at kT = 3 eV is 6% below theirs."}, "in_ωB97M-V": {"dipole_moment_D": 0.88, "mean_polarisability_Å³": 2.74}, "atoms_in_ωB97X-D3(BJ)_Å": "Cl 0.000 0.000 0.000; F -1.262 0.146 1.010", "run_times": ["ωB97X-D3(BJ) relaxations of a neutral species, with its vibrations, and its single points in four functionals and with spin–orbit coupling, and its ions at that structure, its Hartree–Fock orbitals and its dipole in small fields, in PySCF (2 atoms): 55 s on 4 vCPUs (AMD EPYC).", "ωB97X-D3(BJ) single points of a neutral and its cation, with the neutral's Hartree–Fock orbitals and G0W0 levels, in PySCF (2 atoms): 9 s on 4 vCPUs (AMD EPYC)."]}